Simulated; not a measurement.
{"formula": "Sr2La2MgMnO8", "space_group": "C2/m", "property": "band gap", "method": {"name": "HSE06, without phonons or spin–orbit coupling", "program": "dft", "known_error": "In our tests on 44 magnetic insulators of 3d metals, HSE06 missed the measured gap, mostly an edge of absorption, by 0.7 eV on average, and was usually too wide."}, "notes": ["Whether the gap is direct is judged in the zone of the magnetic cell, which is twice as large as the crystal's primitive cell and folds its bands.", "The remaining notes are on the crystal's structure and ground state.", "r²SCAN+U can choose the wrong magnetic order, or give one to a crystal that really has none."], "values": {"band_gap_eV": 2.45, "gap_type": "direct", "least_direct_gap_eV": 2.45, "sizes_of_the_largest_moments_within_atomic_spheres_μB": {"Mn": 2.54}}, "structure": {"cell": {"a": 13.156, "b": 3.84, "c": 15.395, "beta": 107.35}, "sites": [["Sr", "4i", 0.355, 0, 0.2145], ["Sr", "4i", 0.3566, 0, 0.964], ["La", "4i", 0.3624, 0, 0.7122], ["La", "4i", 0.3632, 0, 0.4648], ["Mg", "4i", 0.0058, 0, 0.6286], ["Mn", "4i", 0.0027, 0, 0.8772], ["O", "2a", 0, 0, 0], ["O", "2c", 0, 0, 0.5], ["O", "4i", 0.0008, 0, 0.7579], ["O", "4i", 0.155, 0, 0.1672], ["O", "4i", 0.1564, 0, 0.9162], ["O", "4i", 0.1764, 0, 0.4157], ["O", "4i", 0.1769, 0, 0.6646], ["O", "4i", 0.4972, 0, 0.6273], ["O", "4i", 0.4992, 0, 0.8759]], "relaxed_in": "r²SCAN+U (U = 1.7 eV on Mn)", "starting_structure": "a calculated one from the Alexandria database"}, "ground_state": {"method": "r²SCAN+U", "program": "dft", "energy_above_hull_meV_per_atom": 24, "band_gap_eV": 1.37, "magnetic_order": "antiferromagnetic"}, "notes_on_the_results": {"notes": ["The remaining notes are on the crystal's structure and ground state.", "The crystal lies 24 meV per atom above another structure of this formula, one from the Materials Project in space group Pmm2."]}, "run_times": {"this_property": ["HSE06 single point with band energies (56 atoms, 12 k-points, bands at 6 k-points, spin-polarised): 2.6 min on 32 vCPUs (AMD EPYC)."]}}